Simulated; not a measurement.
{"formula": "K4IO6", "space_group": "R-3c", "property": "electric field gradients and quadrupole couplings", "method": {"name": "r²SCAN", "program": "dft", "known_error": "In our tests on 74 crystals, none a known magnet or with a U, 83 quadrupole couplings lay typically 10% from the measured ones, but small ones can be far off, and in four salts with nearly degenerate d orbitals Fe's Mössbauer splittings were mostly 1.6 to 3 times too large."}, "notes": ["The gradients are for atoms at rest. Vzz is the tensor's principal value of largest size. A coupling is the size of eQVzz/h, for the isotope's tabulated quadrupole moment Q (Stone, IAEA, INDC(NDS)-0833, 2021). A site's number counts its element's sites in the structure's order.", "Spin–orbit coupling is left out, which can move the gradients at and beside I. In our tests it moved some heavy elements' by next to nothing, and Bi's in Bi₂Se₃ by over half.", "The gradients are those of the magnetic state, whose order, uneven filling of the orbitals or slight distortion can give a site a gradient or an asymmetry that the structure's symmetry forbids. Where it makes a site's atoms differ, the largest is given. An NQR line leaves out the hyperfine field of that order, which would split it.", "The remaining notes are on the crystal's structure and ground state.", "Without a U, r²SCAN can turn an insulating oxide or halide with moments into a metal.", "r²SCAN can give a metal moments that are too large, or that the real one lacks, and can choose the wrong order."], "caution": "Some of these results are doubtful; see the notes after them.", "structure": {"cell": {"a": 10.2, "c": 13.001}, "sites": [["K", "6a", 0, 0, 0.25], ["K", "18e", 0.3488, 0, 0.25], ["I", "6b", 0, 0, 0], ["O", "36f", 0.0167, 0.159, 0.4165]], "relaxed_in": "r²SCAN", "starting_structure": "a calculated one from the Alexandria database"}, "values": {"sites": {"K1": {"Vzz_1e21_V_per_m2": -6.8, "asymmetry": 0.0, "isotope": "39K", "quadrupole_coupling_size_MHz": 9.91, "highest_NQR_line_MHz": 4.95}, "K2": {"Vzz_1e21_V_per_m2": -3.35, "asymmetry": 0.06, "isotope": "39K", "quadrupole_coupling_size_MHz": 4.88, "highest_NQR_line_MHz": 2.44}, "I": {"Vzz_1e21_V_per_m2": -1.02, "asymmetry": 0.0, "Vzz_axis": "along c", "isotope": "127I", "quadrupole_coupling_size_MHz": 17.0, "highest_NQR_line_MHz": 5.11}, "O": {"Vzz_1e21_V_per_m2": 12.1, "asymmetry": 0.7, "isotope": "17O", "quadrupole_coupling_size_MHz": 7.47, "highest_NQR_line_MHz": 2.08}}}, "ground_state": {"method": "r²SCAN", "program": "dft", "energy_above_hull_meV_per_atom": 39, "magnetic_order": "ferromagnetic", "kind_of_order_is_decided_in_this_method": false}, "notes_on_the_results": {"notes": ["By Löwdin's projections, I's p orbital along the axis of Vzz holds 0.85 electrons, and the two across it 0.84 each on average. These counts move charge from anions to cations, so they compare only between sites with like neighbours, and to about 0.03 electron. In our tests an imbalance of under 0.2 electron followed the gradient poorly.", "At K1, K2 and O, a coarser mesh of k-points may change the gradient by up to a quarter, or by 0.04 × 10²¹ V/m² where it is small.", "The remaining notes are on the crystal's structure and ground state.", "The magnetic order is undecided, since the lowest states are too close to rank with confidence.", "The ground state's Fermi level lies about 0.2 eV below a gap of about 2.9 eV, with 2 holes between them for every 22 atoms."]}, "run_times": {"this_property": ["r²SCAN single point with electric field gradients, 2 runs (22 atoms, spin-polarised): 54 s (500 k-points) and 58 s (256 k-points) on 16 vCPUs (Intel Xeon).", "r²SCAN single point (22 atoms, 256 k-points, spin-polarised): 59 s on 16 vCPUs (Intel Xeon).", "Together these used 46 vCPU-minutes."]}}